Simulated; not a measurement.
{"series": "RhCl(CO)2* + AlH3* → AlH3Cl* + Rh(CO)2*, on the clean faces of conductors", "what_changes": "the face", "about": "These values are gathered from the members' own records, and the series may have further members that aren't given here. A pair of members is compared in the methods that have both. The methods disagree on it if two put it in opposite orders, each by more than any stated margin, and it's otherwise too close to tell if one is within that margin. Signs are counted likewise. A percentage is null where the mean size is within the margin. Agreement between methods doesn't show that they're right.", "quantities": [{"quantity": "the reaction's energy, in eV", "methods_and_checks": ["Plane-wave PAW DFT. rev-vdW-DF2 made the structures and vibrations, from starts that learned potentials proposed, and r²SCAN+rVV10, optB88-vdW and RPBE are single points on those structures. optB88-vdW is close kin to rev-vdW-DF2, so their agreement shows little, and RPBE has no dispersion, so it binds large fragments too weakly. A star marks what is adsorbed. Each fragment is alone in its cell on a clean face, where a film that grows is crowded and rough. Energies are electronic, with no zero-point energy unless they say so. Against 9 binding energies of H, O and small molecules on Ru, Rh and Ir, derived from measurements, the mean absolute error was 0.33 eV (29% of the mean size) in rev-vdW-DF2, 0.49 (43%) in r²SCAN+rVV10, 0.33 (29%) in optB88-vdW and 0.29 (25%) in RPBE. In rev-vdW-DF2, all of them were too strong. RPBE's error is mostly that of NH₃ and two alkanes, which it binds too weakly or not at all. In rev-vdW-DF2, 7 differences between them of over 0.2 eV (0.61 on average) were 25% off, and 100% had the right sign. So rev-vdW-DF2 missed our pass mark (0.2 eV and 25%, with differences under 50% off and 85% right in sign). Trends between faces are barely tested. No measured case had a halogen, a precursor or a large ligand, or was on Mo or a compound. In all 26 whole reactions that were checked against tabulated enthalpies (of metal halides, carbonyls and RuO₄), all four methods put the way from the gaseous precursor to the film too far uphill, by a mean 1.6 to 1.9 eV a molecule (47% to 57% of the mean size). Their spread doesn't show this error, and how it's shared among the steps is unknown."], "members": [{"member": "Rh(111)", "note": "Rh(CO)2* has a ligand that touches its Rh only by another atom than the usual C, which is 2.59 Å away.", "rev-vdW-DF2": -0.82, "r²SCAN+rVV10": -0.93, "optB88-vdW": -0.75, "RPBE": -1.01}, {"member": "RhAl(110)", "rev-vdW-DF2": -0.95, "r²SCAN+rVV10": -0.92, "optB88-vdW": -1.02, "RPBE": -1.08}], "agreement": {"margin": 0.05, "all methods but RPBE": {"on_each_member's_sign": {"agree": 2, "disagree": 0}, "on_each_pair's_order": {"agree": 0, "disagree": 0, "too_close_to_tell": 1}}, "all methods": {"on_each_member's_sign": {"agree": 2, "disagree": 0}, "on_each_pair's_order": {"agree": 0, "disagree": 0, "too_close_to_tell": 1}}, "r²SCAN+rVV10 against rev-vdW-DF2": {"on_each_member's_sign": {"agree": 2, "disagree": 0}, "on_each_pair's_order": {"agree": 0, "disagree": 0, "too_close_to_tell": 1}, "mean_difference": -0.04, "mean_absolute_difference_as_percent_of_the_mean_size": 7.9, "mean_absolute_difference_in_changes_between_members_as_percent_of_their_mean_size": 107.7}, "optB88-vdW against rev-vdW-DF2": {"on_each_member's_sign": {"agree": 2, "disagree": 0}, "on_each_pair's_order": {"agree": 1, "disagree": 0}, "mean_difference": 0.0, "mean_absolute_difference_as_percent_of_the_mean_size": 7.9, "mean_absolute_difference_in_changes_between_members_as_percent_of_their_mean_size": 107.7}, "RPBE against rev-vdW-DF2": {"on_each_member's_sign": {"agree": 2, "disagree": 0}, "on_each_pair's_order": {"agree": 1, "disagree": 0}, "mean_difference": -0.16, "mean_absolute_difference_as_percent_of_the_mean_size": 18.1, "mean_absolute_difference_in_changes_between_members_as_percent_of_their_mean_size": 46.2}}}, {"quantity": "the barrier, as the rise from the reactants to the highest of them, the top and the products, in eV", "methods_and_checks": ["Plane-wave PAW DFT. rev-vdW-DF2 made the structures and vibrations, from starts that learned potentials proposed, and r²SCAN+rVV10, optB88-vdW and RPBE are single points on those structures. optB88-vdW is close kin to rev-vdW-DF2, so their agreement shows little, and RPBE has no dispersion, so it binds large fragments too weakly. A star marks what is adsorbed. Each fragment is alone in its cell on a clean face, where a film that grows is crowded and rough. Energies are electronic, with no zero-point energy unless they say so. Against 15 barriers of small molecules on Ru, Rh, Ir and NiAl, derived from measurements (three are those of functionals that match molecular beams, one of them RPBE), the mean absolute error was 0.41 eV (46% of the mean size) in rev-vdW-DF2, 0.50 (55%) in r²SCAN+rVV10, 0.35 (39%) in optB88-vdW and 0.16 (18%) in RPBE. On average rev-vdW-DF2 put the 7 from the gas 0.56 eV (77%) too low, the 5 splittings on the surface 0.29 eV (31%) too low and the 3 recombinations 0.28 eV (22%) too high. In rev-vdW-DF2, 29 differences between them of over 0.2 eV (0.87 on average) were 58% off, and 86% had the right sign. So rev-vdW-DF2 missed our pass mark (0.2 eV and 25%, with differences under 50% off and 85% right in sign). RPBE met it. Trends between faces are barely tested. No measured case had a halogen, a precursor or a large ligand, or was on Mo or a silicide. In all 26 whole reactions that were checked against tabulated enthalpies (of metal halides, carbonyls and RuO₄), all four methods put the way from the gaseous precursor to the film too far uphill, by a mean 1.6 to 1.9 eV a molecule (47% to 57% of the mean size). Their spread doesn't show this error, and how it's shared among the steps is unknown."], "members": [{"member": "Rh(111)", "note": "Rh(CO)2* has a ligand that touches its Rh only by another atom than the usual C, which is 2.59 Å away.", "rev-vdW-DF2": 0.55, "r²SCAN+rVV10": 0.54, "optB88-vdW": 0.63, "RPBE": 0.9}, {"member": "RhAl(110)", "note": "Further bonds part past its top.", "rev-vdW-DF2": 0.73, "r²SCAN+rVV10": 0.91, "optB88-vdW": 0.6, "RPBE": 0.68}], "agreement": {"margin": 0.05, "all methods but RPBE": {"on_each_member's_sign": {"agree": 2, "disagree": 0}, "on_each_pair's_order": {"agree": 0, "disagree": 0, "too_close_to_tell": 1}}, "all methods": {"on_each_member's_sign": {"agree": 2, "disagree": 0}, "on_each_pair's_order": {"agree": 0, "disagree": 1}}, "r²SCAN+rVV10 against rev-vdW-DF2": {"on_each_member's_sign": {"agree": 2, "disagree": 0}, "on_each_pair's_order": {"agree": 1, "disagree": 0}, "mean_difference": 0.085, "mean_absolute_difference_as_percent_of_the_mean_size": 14.8, "mean_absolute_difference_in_changes_between_members_as_percent_of_their_mean_size": 105.6}, "optB88-vdW against rev-vdW-DF2": {"on_each_member's_sign": {"agree": 2, "disagree": 0}, "on_each_pair's_order": {"agree": 0, "disagree": 0, "too_close_to_tell": 1}, "mean_difference": -0.025, "mean_absolute_difference_as_percent_of_the_mean_size": 16.4, "mean_absolute_difference_in_changes_between_members_as_percent_of_their_mean_size": 116.7}, "RPBE against rev-vdW-DF2": {"on_each_member's_sign": {"agree": 2, "disagree": 0}, "on_each_pair's_order": {"agree": 0, "disagree": 1}, "mean_difference": 0.15, "mean_absolute_difference_as_percent_of_the_mean_size": 31.2, "mean_absolute_difference_in_changes_between_members_as_percent_of_their_mean_size": 222.2}}}]}